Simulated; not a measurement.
{"property": "capture of carriers at a defect's level", "host": "orthorhombic Si₂N₂O", "formula": "Si2N2O", "space_group": "Cmc2_1", "defect": "Ni on a site of Si", "symbol": "Ni_Si", "level": "(+1/0)", "series": ["Capture at the levels of Ni_Si in orthorhombic Si₂N₂O", "Capture at the (+1/0) level of Ni_Si in orthorhombic Si₂N₂O, alone and with a neighbouring defect", "Capture at the (+1/0) level of defects on a site of Si in orthorhombic Si₂N₂O", "Capture at the (+1/0) level of Ni on a cation's site, in several hosts"], "method": "Every value is calculated by DFT, and not measured, in our plane-wave PAW DFT code. Each is under its method's name: the screened hybrid HSE06; DD-r²SCAN, which is r²SCAN with a share of 1/ε∞ = 0.311 of unscreened exact exchange; the middle-range hybrid HISS; or plain r²SCAN, whose gap is too narrow. The cell has 160 sites, on r²SCAN's lattice, with one mean-value k-point and smooth cutoffs centred on 510 eV (HSE06 and HISS) and 540 eV (DD-r²SCAN and r²SCAN). Each charge's start came from a search of many sites, shapes and spins in r²SCAN and HSE06. HSE06 relaxed those starts. To find two states that a downhill path joins, one charge's structure is then given the other charge and relaxed. Each method relaxed both states at those spins, and followed each along the line through the minima, with closed shells kept unpolarised. Lower electronic states were searched for at both minima's structures, and not at the other points. The points take a looser SCF tolerance than the default, which moved a test's energy by under 0.2 meV. Where the carrier leaves its orbital on the defect, the difference of the two curves is extended as a straight line. Levels have Kumagai and Oba's correction (Phys. Rev. B 89, 195205), and count from that method's own band edges. The ions beyond the cell are added, as a second vibration that a point charge displaces, to the relaxation energies, Huang–Rhys factors, light, barriers and cross-sections. Cross-sections follow Alkauskas, Yan and Van de Walle (Phys. Rev. B 90, 075202), on each method's anharmonic curves. All take HSE06's electron–phonon coupling with the bands within 26 meV of the edge, uncorrected for the cell's charge, and a point charge's Sommerfeld factor at HSE06's harmonic mean mass. That analysis is by our own code. There is no spin–orbit coupling, dispersion term, vibrational entropy or narrowing of the gap by vibrations.", "lab_check": {"result": "This kind missed most of the marks that were set before it was compared with measurements. Only its levels passed. The figures are HSE06's, mostly for Si, Ge and GaN, and no gate oxide or silicon nitride was checked.", "levels": "Passed in HSE06 and DD-r²SCAN, and missed in the other two. 55 of 57 were found, and missed by 0.13 eV on average (10% of the gap), and by up to 0.67. DD-r²SCAN's missed by 0.13, HISS's by 0.18 and r²SCAN's by 0.28. Differences within a host missed by 0.14 eV, which is 90% of their mean size, though those over 0.2 eV had the right sign in 93% of pairs. The only three in oxides (Ga₂O₃ and ZnO) were all about 0.4 eV too shallow (34 to 71% of their depth). HSE06's gaps of GaN and AlN are 8% too narrow, and the other hybrids' 5 to 16% too wide. Oxides' gaps may be further off.", "relaxation_energies": "Missed. 20 were too large by 0.17 eV on average (53% of the measured mean), as an offset and not a factor, and the other hybrids' were larger still. In GaN about 0.07 eV of that comes from how the measured ones are defined. Changes within a host were good to 28%, and those over 0.1 eV had the right sign in 96% of pairs. Ten phonon energies were 37% too low, largely as they leave out the ions beyond the cell.", "light": "Missed. All 16 energies were too low, by 0.45 eV on average (17%; DD-r²SCAN's missed by 12% and HISS's by 11%) and by up to 1.3 in ZnO, though changes over 0.2 eV within a host all had the right sign. Ten widths in GaN were within 11% on average, but their order was unreliable.", "cross_sections": "Missed badly. 30 of 44 got a value. The 16 that release under three times their relaxation energy were off by a median factor of 10, and by up to 10⁵. The other 14 were off by a median factor of about 6,000, and by up to 10¹⁰ or more, nearly all too low, as were all 7 at attractive centres.", "barriers": "Missed. The cross-sections' own had a value for only 11, which missed by 0.02 eV on average, or as much as their size. Of the 16 classical barriers on the curves, 8 were under 0.1 eV, and the rest were 0.12 to 2.3 eV. So a high barrier or a small cross-section here doesn't show that the real capture is slow."}, "known_error": "A random sample, of 69 levels of 25 defects, was repeated in HSE06 in a cell about twice as large, at one k-point. In gaps over 2 eV the levels moved by 0.3% of the gap on average, the relaxation energies by 1.5% of their mean and the barriers by 5% of theirs. In narrower gaps those were 1.3%, 7% and 27%, the last mostly in a few cases. Cross-sections typically moved under twofold, but at worst by over 10⁵ (in Ge). By the later, fuller set of those repeats, about one in nine distances between the minima, and one in seven Huang–Rhys factors, moved by 10% or more. Searching 26 crossings in all coordinates changed their barriers by about 20% of their mean, and lowered 5 by over 0.1 eV. In a small cell, VASP's HSE06 repeated 172 sums of the two relaxation energies to 0.3% of their mean in the wider gaps, and to 0.5% in the narrower. In one more it ended in another electronic state, and was 55% higher. A barrier that rests on an extended curve is rough. Searching 47 defects again, with three times the random moves, found a state that was over 0.1 eV lower at 5 of their 154 stable charges (3%), all in oxides.", "definitions": "Q is the mass-weighted distance along the straight line from the higher charge's minimum (x = 0) to the lower's (x = 1). A charge's relaxation energy is its energy at the other's structure above its own minimum. Its phonon energy is from the cell's curvature along Q about that minimum, and its Huang–Rhys factor counts the phonons in its relaxation. A barrier on the curves is the least classical energy at which the two states meet, with the carrier at its band's edge. Tunnelling or a crossing off the line can make a real activation energy far lower, and a repulsive centre's field adds to it. Marcus's is (released − λ)²/4λ, for the mean relaxation energy λ, where the two are within twofold. A capture is inverted if it releases more than the final charge's relaxation energy. Light's energies are vertical ones, between the level and that band's edge. They're given where they lie in the gap and both charges keep the carrier on the defect, and don't show that it glows. A width is at half height, for a Gaussian. It takes one vibration along the line for all those in the cell, and so is narrower than they would give wherever soft and stiff ones both take part. A cross-section is for direct capture by many phonons alone, into one final structure, and is the coefficient over √(3kT/m), with the density-of-states mass. It leaves out capture through excited or hydrogen-like states, other vibrations, Auger capture and light, so a real one can be far larger. The carrier is taken to be in its band, though many oxides trap holes by themselves. A host's atom between the sites, with an empty site beside it, has sometimes just swung aside by about 1 Å, with its bonds whole. A small v is a vacancy.", "notes_with_values_in_HSE06_unless_they_name_another_method": ["Some of these results are doubtful; see the notes after them."], "band_gap_eV": {"HSE06": 6.6, "DD-r²SCAN": 8.05, "HISS": 7.43, "r²SCAN": 5.63}, "level_above_valence_band_eV": {"HSE06": 0.42, "DD-r²SCAN": 1.32, "HISS": 0.9, "r²SCAN": -0.07}, "distance_between_the_minima_u½Å": {"HSE06": 1.4, "DD-r²SCAN": 1.67, "HISS": 1.6, "r²SCAN": 1.04}, "longest_move_of_an_atom_Å": {"HSE06": 0.11, "DD-r²SCAN": 0.13, "HISS": 0.13, "r²SCAN": 0.09}, "part_of_each_relaxation_energy_from_ions_beyond_the_cell_eV": 0.24, "states": [{"charge": 1, "net_spin_μB": 5, "structure_in_HSE06": "One Ni lies on a 4-fold site of Si, with 1 O at 1.75 Å and 3 N at 1.85 to 1.89 Å.", "relaxation_is_a_rough_one_from_an_extended_curve_in": "r²SCAN", "relaxation_energy_eV": {"HSE06": 0.69, "DD-r²SCAN": 0.92, "HISS": 0.92, "r²SCAN": 0.45}, "phonon_energy_meV": {"HSE06": 44, "DD-r²SCAN": 45, "HISS": 46, "r²SCAN": 41}, "Huang_Rhys_factor": {"HSE06": 12.0, "DD-r²SCAN": 17.0, "HISS": 16.0, "r²SCAN": 6.9}}, {"charge": 0, "net_spin_μB": 4, "structure_in_HSE06": "One Ni lies on a 4-fold site of Si, with 1 O at 1.77 Å and 3 N at 1.83 to 1.90 Å.", "relaxation_energy_eV": {"HSE06": 0.78, "DD-r²SCAN": 1.09, "HISS": 1.07, "r²SCAN": 0.54}, "phonon_energy_meV": {"HSE06": 50, "DD-r²SCAN": 52, "HISS": 54, "r²SCAN": 48}, "Huang_Rhys_factor": {"HSE06": 13.0, "DD-r²SCAN": 18.0, "HISS": 17.0, "r²SCAN": 8.0}}], "electron_capture": {"reaction": "Ni_Si(+1) + e⁻ → Ni_Si(0)", "centre": "attractive", "energy_released_eV": {"HSE06": 6.18, "DD-r²SCAN": 6.73, "HISS": 6.53, "r²SCAN": 5.7}, "barrier_rests_on_an_extended_curve_in": "HSE06, DD-r²SCAN, HISS and r²SCAN", "barrier_on_the_curves_eV": {"HSE06": "over 2.5", "DD-r²SCAN": "over 2.5", "HISS": "over 2.5", "r²SCAN": "over 2.5"}, "Marcus's_barrier_eV": {"HSE06": "over 2.5", "DD-r²SCAN": "over 2.5", "HISS": "over 2.5", "r²SCAN": "over 2.5"}, "emitted_light_eV": {"HSE06": 5.4, "DD-r²SCAN": 5.64, "HISS": 5.46, "r²SCAN": 5.16}, "its_width_at_0_K_eV": {"HSE06": 0.54, "DD-r²SCAN": 0.64, "HISS": 0.65, "r²SCAN": 0.52}, "absorbed_light_that_frees_the_carrier_eV": {"DD-r²SCAN": 7.65}, "doubts_on_the_cross_section": "In HSE06 the capture releases over three times its relaxation energy, where one vibration gives far too little, and other routes usually take over. An attractive centre often captures much faster through its hydrogen-like states.", "direct_multiphonon_cross_section_at_300_K_cm²": {"HSE06": "under 1e-24", "DD-r²SCAN": "under 1e-24", "HISS": "under 1e-24", "r²SCAN": "under 1e-24"}, "in_HSE06": {"coupling_eV_per_u½Å": 0.036, "coupling_taken_at": "Ni_Si(0)", "Sommerfeld_factor_at_300_K": 18.0}}, "hole_capture": {"reaction": "Ni_Si(0) + h⁺ → Ni_Si(+1)", "centre": "neutral", "energy_released_eV": {"HSE06": 0.42, "DD-r²SCAN": 1.32, "HISS": 0.9, "r²SCAN": -0.07}, "barrier_rests_on_an_extended_curve_in": "DD-r²SCAN and r²SCAN", "barrier_on_the_curves_eV": {"HSE06": 0.03, "DD-r²SCAN": 0.05, "HISS": 0.0}, "Marcus's_barrier_eV": {"HSE06": 0.03, "DD-r²SCAN": 0.02, "HISS": 0.0, "r²SCAN": 0.16}, "emitted_light_eV": {"DD-r²SCAN": 0.39}, "absorbed_light_that_frees_the_carrier_eV": {"HSE06": 1.2, "DD-r²SCAN": 2.4, "HISS": 1.97, "r²SCAN": 0.47}, "doubts_on_the_cross_section": "A value over 1.8e-14 cm² passes what s-wave scattering allows at 300 K, so it only shows that the capture is very fast.", "direct_multiphonon_cross_section_at_300_K_cm²": {"HSE06": 1.3e-14, "DD-r²SCAN": 1.4e-14, "HISS": 3.4e-14, "r²SCAN": 3.9e-17}, "its_range_among_the_hybrids_in_decades": 0.4, "in_HSE06": {"coupling_eV_per_u½Å": 0.06, "coupling_taken_at": "Ni_Si(+1)", "Sommerfeld_factor_at_300_K": 1.0, "coefficient_at_300_K_cm³_per_s": 9.9e-08, "cross_section_cm²": {"150 K": 1.9e-14, "450 K": 1e-14}, "its_activation_energy_near_300_K_eV": -0.02}}, "agreement_between_methods": {"the_level_lies": {"in the gap's lower half": "HSE06, DD-r²SCAN and HISS", "outside the gap": "r²SCAN"}, "the_lower_barrier_on_the_curves_is": {"the hole's": "HSE06, DD-r²SCAN, HISS and r²SCAN"}, "the_electron's_capture_is": {"inverted": "HSE06, DD-r²SCAN, HISS and r²SCAN"}, "the_hole's_capture_is": {"not inverted": "HSE06, HISS and r²SCAN", "inverted": "DD-r²SCAN"}, "range_of_λ_among_the_hybrids_as_percent_of_its_mean": 30}, "atoms_in_HSE06": {"orbital_that_takes_the_carrier": "By Löwdin's projections at x = 0.5 and one k-point, which can make like atoms differ, it has 37% on N3 (mostly p), 30% on N2 (mostly p) and 6% on Ni1 (mostly d), and 3% on the half of the atoms that is furthest from the defect.", "bonds_and_near_distances_that_change_most_Å_from_+1_to_0": ["Si4–N3 1.753 → 1.688", "Si3–N2 1.760 → 1.699", "Si1–N3 1.755 → 1.695", "Si2–N2 1.744 → 1.697", "N1–Ni1 1.852 → 1.898", "N3–Ni1 1.891 → 1.851"], "columns": "atom | place at x = 0, in Å from the defect's middle | move to x = 1, in Å | moments at x = 0 and 1, in μB | Bader charges likewise", "nearest_atoms": ["Ni1 | 0.00 0.00 0.00 | -0.06 -0.01 0.08 | 2.03 2.06 | 1.39 1.43", "O1 | 1.66 0.45 0.32 | -0.03 0.01 -0.01 | 0.25 0.21 | -1.41 -1.44", "N1 | -0.57 -0.25 -1.74 | 0.02 0.00 0.01 | 0.65 0.74 | -1.68 -1.61", "N2 | -1.14 1.24 0.81 | -0.05 0.01 -0.01 | 0.66 0.27 | -1.68 -2.03", "N3 | -0.57 -1.61 0.81 | 0.09 -0.05 -0.02 | 0.70 0.24 | -1.65 -2.06", "Si1 | -0.12 -1.73 2.50 | 0.02 -0.01 -0.06 | 0.05 0.03 | 3.24 3.23", "Si2 | -1.44 1.05 2.52 | 0.00 -0.01 -0.05 | 0.05 0.03 | 3.24 3.24", "Si3 | -1.45 2.76 -0.01 | 0.00 -0.04 0.02 | 0.04 0.03 | 3.23 3.24", "Si4 | -1.45 -2.88 -0.01 | 0.04 0.04 0.03 | 0.05 0.03 | 3.23 3.24", "O2 | 1.45 -2.03 2.59 | 0.02 0.01 0.11 | 0.02 0.00 | -1.68 -1.69"]}, "curves_in_HSE06": {"columns": "x | Q in u½Å | the cell's energy in eV above its own minimum, of Ni_Si(+1) | of Ni_Si(0). Brackets mark a point that the curve leaves out, as one charge's electrons are changing their state there or before it, and a dash one that wasn't obtained.", "points": ["-2.38 | -3.34 | 2.600 | –", "-1.75 | -2.46 | 1.404 | –", "-1.15 | -1.61 | 0.601 | –", "-0.55 | -0.77 | 0.139 | (1.014)", "0.00 | 0.00 | 0.000 | 0.535", "0.25 | 0.35 | 0.029 | 0.314", "0.50 | 0.70 | 0.115 | 0.143", "0.75 | 1.05 | 0.257 | 0.036", "1.00 | 1.40 | 0.447 | 0.000", "1.49 | 2.09 | (0.811) | 0.149", "1.98 | 2.78 | – | 0.609", "2.48 | 3.48 | – | 1.407", "2.99 | 4.20 | – | 2.604"]}, "host_crystal": {"primitive_cell_Å": ["0.0000 0.0000 4.8559", "4.4423 2.7505 0.0000", "-4.4423 2.7505 0.0000"], "supercell_matrix": [[-2, 2, 1], [-2, -2, -1], [0, -2, 1]], "nearest_image_Å": 13.5, "means_over_directions_in_r²SCAN": {"optical_permittivity": 3.21, "static_permittivity": 5.98, "mean_longitudinal_optical_phonon_meV": 130}, "masses_of_one_band_and_valley_in_HSE06": {"electron": {"density_of_states": 0.46, "harmonic_mean": 0.46}, "hole": {"density_of_states": 2.3, "harmonic_mean": 2.3}}}, "notes_on_the_results": {"notes_with_values_in_HSE06_unless_they_name_another_method": ["In the search for starts Ni_Si(0) had another spin within 0.1 eV, so its spin is undecided.", "In r²SCAN the level lies outside the gap, so one of the two charges would give up its carrier to a band."]}, "run_times": ["HSE06 relaxation and search for lower electronic states in our DFT code, 3 runs (160 atoms): 41 to 46 s each on one H100.", "HSE06 in our DFT code: both charges' relaxations, the points of both curves, and the searches for lower electronic states (160 atoms): 248 s on one H100.", "HSE06 relaxation of the perfect supercell, and band edges in the primitive cell, in our DFT code (160 atoms): 15 s on one H200.", "HSE06 electron–phonon couplings with the band edges in our DFT code (160 atoms): 152 s on one H100.", "DD-r²SCAN in our DFT code: both charges' relaxations, the points of both curves, and the searches for lower electronic states (160 atoms): 368 s on one H100.", "DD-r²SCAN relaxation of the perfect supercell, and band edges in the primitive cell, in our DFT code (160 atoms): 26 s on one H200.", "HISS in our DFT code: both charges' relaxations, the points of both curves, and the searches for lower electronic states (160 atoms): 279 s on one H100.", "HISS relaxation of the perfect supercell, and band edges in the primitive cell, in our DFT code (160 atoms): 36 s on one H200.", "r²SCAN in our DFT code: both charges' relaxations, the points of both curves, and the searches for lower electronic states (160 atoms): 890 s on 32 vCPUs (AMD EPYC 9755).", "r²SCAN relaxation of the perfect supercell, and band edges in the primitive cell, in our DFT code (160 atoms): 18 s on 32 vCPUs (AMD EPYC)."]}